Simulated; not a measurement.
{"formula": "FeNi2InN", "space_group": "P4/mmm", "property": "magnetic ground state among collinear orders", "method": {"name": "r²SCAN", "program": "dft", "known_error": "On metals of V to Ni other than oxides and halides in our tests, it told rightly whether a magnet has a net moment or is an antiferromagnet in 82 of 96, made strong magnets' net moments 14% too large on average, and gave moments to 13 of 22 that have no magnetic order. Its competing phases and elements may have used any of our builds. Put on one zero, their energies agreed within 0.13 meV per atom in nine of ten, but about one magnetic run in fifty ended in another state."}, "notes": ["The moments are spins alone, and a site's is that within a sphere whose radius is about 0.4 of its atom's shortest bond.", "Moments that are too large can reverse the polarisation's sign, as they do in iron.", "In our tests r²SCAN made most magnetic metals' net moments too large, a few by over half. A weak moment can be several times too large, and even a large one may not be real."], "caution": "Some of these results are doubtful; see the notes after them.", "structure": {"cell": {"a": 3.877, "c": 3.838}, "sites": [["Fe", "1a", 0, 0, 0], ["Ni", "2e", 0, 0.5, 0.5], ["In", "1c", 0.5, 0.5, 0], ["N", "1b", 0, 0, 0.5]], "relaxed_in": "r²SCAN", "starting_structure": "a calculated one from the Alexandria database"}, "values": {"magnetic_order": "ferromagnetic", "kind_of_order_is_decided_in_this_method": true, "net_moment_μB_per_formula_unit": 2.26, "magnetisation_T": 0.46, "site_moments_μB": {"Fe": 2.22, "In": -0.05, "N": 0.04}, "spin_polarisation_at_fermi_level_percent": -8, "list_of_orders": [{"order": "parallel spins", "energy_meV_per_magnetic_atom": 0}, {"order": "spins opposed in half of the Fe–Fe pairs at 3.84 Å and none at 3.88 Å", "energy_meV_per_magnetic_atom": 20}, {"order": "spins opposed in all of the Fe–Fe pairs at 3.84 Å and all at 3.88 Å", "energy_meV_per_magnetic_atom": 35}, {"order": "spins opposed in all of the Fe–Fe pairs at 3.84 Å and none at 3.88 Å", "energy_meV_per_magnetic_atom": 36}]}, "ground_state": {"method": "r²SCAN", "program": "dft", "energy_above_hull_meV_per_atom": 49}, "notes_on_the_results": {"notes": ["By their coarse meshes of k-points, the list's energies can be several meV off.", "The polarisation is averaged over about 0.1 eV, and is negative since it favours the minority spin.", "The pairs that N bridges at over 140° are Fe–N–Fe at 3.84 Å (180°).", "This is the lowest state found from 12 collinear starts. The list's distances and energies, per Fe, are from rougher runs with fewer k-points, on the structure relaxed from parallel spins. With the two compared states relaxed and with the full k-points, the best other state of short period (spins opposed in all of the pairs at 3.84 Å and all at 3.88 Å) lies 31 meV per Fe higher. An order that turns over less often, as with two layers up and two down, or unevenly, as with one spin in four, lies closer to parallel spins, at +19.4 meV per Fe with the full k-points, but isn't counted as the best other state. The list leaves out further states, from +57 up."]}}